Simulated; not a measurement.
{"formula": "CaPdSn6", "space_group": "Amm2", "property": "plasma frequency and Fermi velocity", "method": {"name": "r²SCAN", "program": "The DFT code and BoltzTraP2 26.3.1", "known_error": "In our tests on 28 metals, its plasma frequencies missed the measured ones by 13% in the median and were mostly too high, most of all in the magnets Fe and FeSn, at 1.7 and 2.6 times the measured."}, "notes": ["BoltzTraP2 interpolated the bands from 432 irreducible k-points. The sums over the Fermi surface are at 300 K, without spin–orbit coupling. The plasma frequency is Drude's, unscreened. All electrons are taken to have one mean free path λ, which isn't calculated. Correlations that make electrons heavier are left out.", "The remaining notes are on the crystal's structure and ground state.", "r²SCAN puts grey tin, the reference for Sn, about 0.1 eV per atom too far below white tin, the metal (against the real difference in Mehl et al., arXiv:2010.07168). So a metal's formation energy can be about 0.1 eV too high for each Sn atom, as our fit to measured intermetallics also finds, with a wide scatter. That changes its energy above the hull only where elemental Sn is a competing phase."], "structure": {"cell": {"a": 4.311, "b": 8.67, "c": 11.048}, "sites": [["Ca", "2a", 0, 0, 0], ["Pd", "2a", 0, 0, 0.4019], ["Sn", "2b", 0.5, 0, 0.2336], ["Sn", "2b", 0.5, 0, 0.769], ["Sn", "4d", 0, 0.2452, 0.7441], ["Sn", "4e", 0.5, 0.1778, 0.5054]], "relaxed_in": "r²SCAN", "starting_structure": "a calculated one from the Alexandria database"}, "values": {"plasma_frequency_eV": 5.06, "rms_fermi_velocity_1e5_m_per_s": 7.8, "resistivity_times_mean_free_path_1e-16_ohm_m2": 16.0, "lowest_plasma_frequency_eV": 4.12, "highest_plasma_frequency_eV": 5.8, "resistivity_times_mean_free_path_along_best_axis_1e-16_ohm_m2": 12.7, "resistivity_times_mean_free_path_along_worst_axis_1e-16_ohm_m2": 22.6}, "ground_state": {"method": "r²SCAN", "program": "dft", "energy_above_hull_meV_per_atom": 149, "magnetic_order": "none"}, "notes_on_the_results": {"notes": ["The plasma frequency is 5.80 eV along a, 5.11 along b and 4.12 along c, with a root mean square of 5.06. On their own k-mesh, these sums have 0.42 states per eV and atom at the Fermi level.", "The resistivity times λ is 12.7 × 10⁻¹⁶ Ω m² along a, 15.4 along b and 22.6 along c, with a harmonic mean of 16.0."]}, "run_times": {"this_property": ["r²SCAN single point with band energies (8 atoms, 240 k-points, bands at 74 k-points): 30 s on 4 vCPUs (AMD EPYC).", "r²SCAN single point with band energies, 4 runs (8 atoms, 240 k-points): from 14 s (bands at 176 k-points) to 29 s (bands at 432 k-points) on 16 vCPUs (AMD EPYC), summing to 86 s.", "BoltzTraP2, band interpolation and Boltzmann transport, 3 runs (8 atoms, 5 bands): from 7 s (74 irreducible k-points) to 10 s (176 irreducible k-points) on 4 vCPUs (AMD EPYC), summing to 25 s.", "Together these used 27 vCPU-minutes."]}}